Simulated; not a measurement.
{"material": "amorphous Dy₀.₈Mg₀.₂O₁.₄ on GaN", "family": "amorphous insulators on GaN and silicon carbide", "design": {"channel": "GaN", "host": "Dy", "guest": "Mg", "share": 0.2, "nitrogen": 0}, "what": "one periodic stack of amorphous Dy₀.₈Mg₀.₂O₁.₄ and GaN(0001), with two interfaces", "formula": "Dy36Ga120Mg9H18N120O72", "method": "Quenched from the melt with the learned potential PET-MAD, and partly relaxed in r²SCAN (our DFT code) with the channel's inner planes held. The barriers use this stack's line-up, HSE06 edges for the channel, and dielectric-dependent PBE0 edges for the vibrating glass. The channel is two mirrored halves, whose backs are capped with hydrogen and face each other across a gap.", "check_against_measurements": {"summary": "Barriers for holes were compared with 18 photoemission values from three groups, mostly of simple oxides on GaN. A change of insulator within one group's values was 0.63 eV off, against 1.03 eV for predicting no change, but among the metal oxides alone it was hardly better than predicting no change. Barriers for electrons failed the same check (1.6 eV off, no better than no change), and oxynitrides, the interface's own dipole and the other properties are unchecked.", "properties": {"barrier for holes": {"bar": "missed, with an error in a change of 0.63 eV, where 0.5 was allowed and predicting no change gives 1.03", "least_change_taken_as_resolved": "0.65 eV"}}, "failed": {"barrier for electrons": "an error in a change of 1.63 eV, against a bar of 0.50 and 1.60 for predicting no change"}}, "caveats": ["The learned potential treated Dy as Y. DFT has Dy with its 4f shell in the core, so the edges leave out any 4f levels.", "The hybrid's gaps of these glasses can miss those of real films by about 2 eV either way. Silica's is 9.9 eV against a measured 8.9 (Afanas'ev and Stesmans, 2000), and MgO's barriers on GaN are 2.3 eV for holes and 0.1 for electrons, against a measured 1.2 and 2.8 (Supardan and colleagues, 2019)."], "caution": "Some of these results are doubtful; see the notes after them.", "quench_ps": 13.8, "barriers_ev": {"electrons": 0.888, "holes": 1.382}, "r2scan_gap_at_one_k_point_ev": 2.292, "largest_force_left_ev_angstrom": 0.066, "structure_from_learned_potential": {"lattice_angstrom": [[9.567, 5.524, 0.0], [-9.567, 5.524, 0.0], [0.0, 0.0, 47.779]], "sites_fractional": [["Ga", 0.003, 0.5061, 0.5901], ["Ga", 0.1724, 0.8357, 0.5839], ["Ga", 0.0027, 0.0006, 0.5785], ["Ga", 0.1659, 0.3361, 0.588], ["Ga", 0.3378, 0.669, 0.5905], ["Ga", 0.3379, 0.1648, 0.5877], ["Ga", 0.5021, 0.5022, 0.5893], ["Ga", 0.6802, 0.8428, 0.5864], ["Ga", 0.5015, 0.9998, 0.588], ["Ga", 0.666, 0.3341, 0.5871], ["Ga", 0.8324, 0.6657, 0.59], ["Ga", 0.8353, 0.1742, 0.5854], ["N", 0.1721, 0.6663, 0.574], ["N", 0.3391, 0.0032, 0.5723], ["N", 0.1707, 0.1698, 0.5741], ["N", 0.3353, 0.5013, 0.5752], ["N", 0.5056, 0.8341, 0.575], ["N", 0.4991, 0.3358, 0.5741], ["N", 0.6692, 0.6679, 0.5746], ["N", 0.8404, 0.0095, 0.5717], ["N", 0.6656, 0.1672, 0.5732], ["N", 0.8357, 0.5021, 0.5748], ["N", 0.9976, 0.8306, 0.5732], ["N", 0.0033, 0.3408, 0.574], ["Ga", 0.1676, 0.6648, 0.5334], ["Ga", 0.335, 0.0012, 0.5324], ["Ga", 0.1698, 0.1698, 0.5323], ["Ga", 0.3345, 0.5012, 0.5339], ["Ga", 0.4995, 0.8328, 0.5337], ["Ga", 0.5003, 0.3344, 0.5334], ["Ga", 0.6669, 0.6658, 0.5336], ["Ga", 0.832, 0.001, 0.5311], ["Ga", 0.6656, 0.1666, 0.5328], ["Ga", 0.8342, 0.5002, 0.5338], ["Ga", 0.9988, 0.8301, 0.5319], ["Ga", 0.0009, 0.3354, 0.5332], ["N", 0.0, 0.5, 0.5195], ["N", 0.1667, 0.8333, 0.5195], ["N", 0.0, 0.0, 0.5195], ["N", 0.1667, 0.3333, 0.5195], ["N", 0.3333, 0.6667, 0.5195], ["N", 0.3333, 0.1667, 0.5195], ["N", 0.5, 0.5, 0.5195], ["N", 0.6667, 0.8333, 0.5195], ["N", 0.5, 0.0, 0.5195], ["N", 0.6667, 0.3333, 0.5195], ["N", 0.8333, 0.6667, 0.5195], ["N", 0.8333, 0.1667, 0.5195], ["Ga", 0.0, 0.5, 0.4785], ["Ga", 0.1667, 0.8333, 0.4785], ["Ga", 0.0, 0.0, 0.4785], ["Ga", 0.1667, 0.3333, 0.4785], ["Ga", 0.3333, 0.6667, 0.4785], ["Ga", 0.3333, 0.1667, 0.4785], ["Ga", 0.5, 0.5, 0.4785], ["Ga", 0.6667, 0.8333, 0.4785], ["Ga", 0.5, 0.0, 0.4785], ["Ga", 0.6667, 0.3333, 0.4785], ["Ga", 0.8333, 0.6667, 0.4785], ["Ga", 0.8333, 0.1667, 0.4785], ["N", 0.1667, 0.6667, 0.4651], ["N", 0.3333, 1.0, 0.4651], ["N", 0.1667, 0.1667, 0.4651], ["N", 0.3333, 0.5, 0.4651], ["N", 0.5, 0.8333, 0.4651], ["N", 0.5, 0.3333, 0.4651], ["N", 0.6667, 0.6667, 0.4651], ["N", 0.8333, 1.0, 0.4651], ["N", 0.6667, 0.1667, 0.4651], ["N", 0.8333, 0.5, 0.4651], ["N", 0.0, 0.8333, 0.4651], ["N", 1.0, 0.3333, 0.4651], ["Ga", 0.1667, 0.6667, 0.4242], ["Ga", 0.3333, 1.0, 0.4242], ["Ga", 0.1667, 0.1667, 0.4242], ["Ga", 0.3333, 0.5, 0.4242], ["Ga", 0.5, 0.8333, 0.4242], ["Ga", 0.5, 0.3333, 0.4242], ["Ga", 0.6667, 0.6667, 0.4242], ["Ga", 0.8333, 1.0, 0.4242], ["Ga", 0.6667, 0.1667, 0.4242], ["Ga", 0.8333, 0.5, 0.4242], ["Ga", 0.0, 0.8333, 0.4242], ["Ga", 1.0, 0.3333, 0.4242], ["N", 0.0, 0.5, 0.4108], ["N", 0.1667, 0.8333, 0.4108], ["N", 0.0, 0.0, 0.4108], ["N", 0.1667, 0.3333, 0.4108], ["N", 0.3333, 0.6667, 0.4108], ["N", 0.3333, 0.1667, 0.4108], ["N", 0.5, 0.5, 0.4108], ["N", 0.6667, 0.8333, 0.4108], ["N", 0.5, 0.0, 0.4108], ["N", 0.6667, 0.3333, 0.4108], ["N", 0.8333, 0.6667, 0.4108], ["N", 0.8333, 0.1667, 0.4108], ["Ga", 0.0, 0.5, 0.3698], ["Ga", 0.1667, 0.8333, 0.3698], ["Ga", 0.0, 0.0, 0.3698], ["Ga", 0.1667, 0.3333, 0.3698], ["Ga", 0.3333, 0.6667, 0.3698], ["Ga", 0.3333, 0.1667, 0.3698], ["Ga", 0.5, 0.5, 0.3698], ["Ga", 0.6667, 0.8333, 0.3698], ["Ga", 0.5, 0.0, 0.3698], ["Ga", 0.6667, 0.3333, 0.3698], ["Ga", 0.8333, 0.6667, 0.3698], ["Ga", 0.8333, 0.1667, 0.3698], ["N", 0.1667, 0.6667, 0.3564], ["N", 0.3333, 1.0, 0.3564], ["N", 0.1667, 0.1667, 0.3564], ["N", 0.3333, 0.5, 0.3564], ["N", 0.5, 0.8333, 0.3564], ["N", 0.5, 0.3333, 0.3564], ["N", 0.6667, 0.6667, 0.3564], ["N", 0.8333, 1.0, 0.3564], ["N", 0.6667, 0.1667, 0.3564], ["N", 0.8333, 0.5, 0.3564], ["N", 0.0, 0.8333, 0.3564], ["N", 1.0, 0.3333, 0.3564], ["H", 0.3333, 1.0, 0.3351], ["H", 0.1667, 0.1667, 0.3351], ["H", 0.3333, 0.5, 0.3351], ["H", 0.5, 0.8333, 0.3351], ["H", 0.6667, 0.6667, 0.3351], ["H", 0.6667, 0.1667, 0.3351], ["H", 0.8333, 0.5, 0.3351], ["H", 0.0, 0.8333, 0.3351], ["H", 1.0, 0.3333, 0.3351], ["Ga", 0.9952, 0.4945, 0.9997], ["Ga", 0.1601, 0.8246, 0.9992], ["Ga", 0.0009, 0.0028, 0.0002], ["Ga", 0.1686, 0.3322, 0.003], ["Ga", 0.3338, 0.6651, 0.0012], ["Ga", 0.3299, 0.1656, 0.0006], ["Ga", 0.5, 0.5009, 0.0014], ["Ga", 0.6717, 0.8319, 0.0007], ["Ga", 0.4984, 0.9985, 0.9997], ["Ga", 0.661, 0.3303, 0.9983], ["Ga", 0.8321, 0.6642, 0.9968], ["Ga", 0.8307, 0.1626, 0.999], ["N", 0.1626, 0.661, 0.0132], ["N", 0.3283, 0.995, 0.0124], ["N", 0.1664, 0.1645, 0.0149], ["N", 0.3343, 0.5004, 0.0153], ["N", 0.5026, 0.8337, 0.0132], ["N", 0.4976, 0.3308, 0.0135], ["N", 0.6707, 0.666, 0.0138], ["N", 0.8335, 0.0003, 0.0138], ["N", 0.6644, 0.1663, 0.0129], ["N", 0.8298, 0.4973, 0.0119], ["N", 0.9974, 0.8313, 0.0124], ["N", 0.9966, 0.3298, 0.0133], ["Ga", 0.166, 0.6659, 0.0542], ["Ga", 0.3326, 0.9991, 0.0538], ["Ga", 0.1667, 0.1659, 0.055], ["Ga", 0.334, 0.5003, 0.0552], ["Ga", 0.5008, 0.8337, 0.0542], ["Ga", 0.5002, 0.333, 0.0542], ["Ga", 0.6681, 0.6669, 0.0542], ["Ga", 0.8335, 0.0004, 0.0543], ["Ga", 0.6666, 0.167, 0.0537], ["Ga", 0.8325, 0.5001, 0.0534], ["Ga", 0.9992, 0.8326, 0.0535], ["Ga", 0.9989, 0.3327, 0.0542], ["N", 0.0, 0.5, 0.0678], ["N", 0.1667, 0.8333, 0.0678], ["N", 0.0, 0.0, 0.0678], ["N", 0.1667, 0.3333, 0.0678], ["N", 0.3333, 0.6667, 0.0678], ["N", 0.3333, 0.1667, 0.0678], ["N", 0.5, 0.5, 0.0678], ["N", 0.6667, 0.8333, 0.0678], ["N", 0.5, 0.0, 0.0678], ["N", 0.6667, 0.3333, 0.0678], ["N", 0.8333, 0.6667, 0.0678], ["N", 0.8333, 0.1667, 0.0678], ["Ga", 0.0, 0.5, 0.1087], ["Ga", 0.1667, 0.8333, 0.1087], ["Ga", 0.0, 0.0, 0.1087], ["Ga", 0.1667, 0.3333, 0.1087], ["Ga", 0.3333, 0.6667, 0.1087], ["Ga", 0.3333, 0.1667, 0.1087], ["Ga", 0.5, 0.5, 0.1087], ["Ga", 0.6667, 0.8333, 0.1087], ["Ga", 0.5, 0.0, 0.1087], ["Ga", 0.6667, 0.3333, 0.1087], ["Ga", 0.8333, 0.6667, 0.1087], ["Ga", 0.8333, 0.1667, 0.1087], ["N", 0.1667, 0.6667, 0.1221], ["N", 0.3333, 1.0, 0.1221], ["N", 0.1667, 0.1667, 0.1221], ["N", 0.3333, 0.5, 0.1221], ["N", 0.5, 0.8333, 0.1221], ["N", 0.5, 0.3333, 0.1221], ["N", 0.6667, 0.6667, 0.1221], ["N", 0.8333, 1.0, 0.1221], ["N", 0.6667, 0.1667, 0.1221], ["N", 0.8333, 0.5, 0.1221], ["N", 0.0, 0.8333, 0.1221], ["N", 1.0, 0.3333, 0.1221], ["Ga", 0.1667, 0.6667, 0.1631], ["Ga", 0.3333, 1.0, 0.1631], ["Ga", 0.1667, 0.1667, 0.1631], ["Ga", 0.3333, 0.5, 0.1631], ["Ga", 0.5, 0.8333, 0.1631], ["Ga", 0.5, 0.3333, 0.1631], ["Ga", 0.6667, 0.6667, 0.1631], ["Ga", 0.8333, 1.0, 0.1631], ["Ga", 0.6667, 0.1667, 0.1631], ["Ga", 0.8333, 0.5, 0.1631], ["Ga", 0.0, 0.8333, 0.1631], ["Ga", 1.0, 0.3333, 0.1631], ["N", 0.0, 0.5, 0.1765], ["N", 0.1667, 0.8333, 0.1765], ["N", 0.0, 0.0, 0.1765], ["N", 0.1667, 0.3333, 0.1765], ["N", 0.3333, 0.6667, 0.1765], ["N", 0.3333, 0.1667, 0.1765], ["N", 0.5, 0.5, 0.1765], ["N", 0.6667, 0.8333, 0.1765], ["N", 0.5, 0.0, 0.1765], ["N", 0.6667, 0.3333, 0.1765], ["N", 0.8333, 0.6667, 0.1765], ["N", 0.8333, 0.1667, 0.1765], ["Ga", 0.0, 0.5, 0.2174], ["Ga", 0.1667, 0.8333, 0.2174], ["Ga", 0.0, 0.0, 0.2174], ["Ga", 0.1667, 0.3333, 0.2174], ["Ga", 0.3333, 0.6667, 0.2174], ["Ga", 0.3333, 0.1667, 0.2174], ["Ga", 0.5, 0.5, 0.2174], ["Ga", 0.6667, 0.8333, 0.2174], ["Ga", 0.5, 0.0, 0.2174], ["Ga", 0.6667, 0.3333, 0.2174], ["Ga", 0.8333, 0.6667, 0.2174], ["Ga", 0.8333, 0.1667, 0.2174], ["N", 0.1667, 0.6667, 0.2308], ["N", 0.3333, 1.0, 0.2308], ["N", 0.1667, 0.1667, 0.2308], ["N", 0.3333, 0.5, 0.2308], ["N", 0.5, 0.8333, 0.2308], ["N", 0.5, 0.3333, 0.2308], ["N", 0.6667, 0.6667, 0.2308], ["N", 0.8333, 1.0, 0.2308], ["N", 0.6667, 0.1667, 0.2308], ["N", 0.8333, 0.5, 0.2308], ["N", 0.0, 0.8333, 0.2308], ["N", 1.0, 0.3333, 0.2308], ["H", 0.3333, 1.0, 0.2522], ["H", 0.1667, 0.1667, 0.2522], ["H", 0.3333, 0.5, 0.2522], ["H", 0.5, 0.8333, 0.2522], ["H", 0.6667, 0.6667, 0.2522], ["H", 0.6667, 0.1667, 0.2522], ["H", 0.8333, 0.5, 0.2522], ["H", 0.0, 0.8333, 0.2522], ["H", 1.0, 0.3333, 0.2522], ["O", 0.1245, 0.9929, 0.9162], ["Dy", 0.6704, 0.1704, 0.6497], ["Dy", 0.6584, 0.361, 0.8245], ["Mg", 0.9827, 0.5592, 0.8071], ["Dy", 0.3154, 0.9769, 0.6513], ["O", 0.4968, 0.9979, 0.6265], ["O", 0.0177, 0.9423, 0.8415], ["O", 0.6922, 0.1305, 0.9029], ["Mg", 0.3435, 0.7611, 0.8939], ["O", 0.6301, 0.1452, 0.8334], ["O", 0.3229, 0.8428, 0.7396], ["Dy", 0.9457, 0.0084, 0.7715], ["O", 0.3424, 0.9401, 0.8953], ["O", 0.6089, 0.3399, 0.8708], ["Dy", 0.8376, 0.8573, 0.7062], ["Dy", 0.1407, 0.9275, 0.8758], ["Dy", 0.0422, 0.4266, 0.8731], ["O", 0.6496, 0.6607, 0.6818], ["O", 0.1264, 0.5839, 0.7055], ["Dy", 0.6398, 0.9668, 0.9374], ["O", 0.7914, 0.9408, 0.9051], ["O", 0.8556, 0.674, 0.9579], ["O", 0.3759, 0.3393, 0.9133], ["O", 0.4968, 0.7633, 0.9147], ["O", 0.5997, 0.0868, 0.7446], ["Dy", 0.5599, 0.2437, 0.7133], ["O", 0.2788, 0.4033, 0.7404], ["O", 0.2472, 0.4032, 0.8535], ["O", 0.9329, 0.7382, 0.8956], ["O", 0.5021, 0.0548, 0.6857], ["O", 0.0391, 0.2921, 0.9108], ["Dy", 0.8145, 0.573, 0.7583], ["O", 0.964, 0.2879, 0.7365], ["Dy", 0.1117, 0.2475, 0.7115], ["O", 0.8967, 0.705, 0.7215], ["O", 0.3534, 0.6622, 0.6297], ["O", 0.3815, 0.6259, 0.7857], ["O", 0.8064, 0.4069, 0.791], ["Mg", 0.4879, 0.3504, 0.9463], ["Mg", 0.4106, 0.0194, 0.7575], ["Dy", 0.8858, 0.8588, 0.9345], ["O", 0.7349, 0.9625, 0.6798], ["Dy", 0.5712, 0.7354, 0.6476], ["Dy", 0.1726, 0.4899, 0.941], ["Dy", 0.313, 0.3003, 0.6521], ["O", 0.5125, 0.5107, 0.6288], ["O", 0.4634, 0.7004, 0.728], ["O", 0.2861, 0.1479, 0.8608], ["Dy", 0.1223, 0.1741, 0.8366], ["O", 0.6425, 0.61, 0.8668], ["O", 0.0071, 0.0251, 0.9623], ["Mg", 0.5063, 0.6636, 0.948], ["Dy", 0.5343, 0.1202, 0.8733], ["O", 0.329, 0.1496, 0.626], ["O", 0.8462, 0.572, 0.836], ["Dy", 0.6768, 0.4885, 0.6546], ["O", 0.022, 0.5341, 0.6286], ["O", 0.1639, 0.6092, 0.904], ["O", 0.4873, 0.9943, 0.9608], ["O", 0.6504, 0.3245, 0.6251], ["Dy", 0.7968, 0.2368, 0.7656], ["Mg", 0.8737, 0.1297, 0.8921], ["Dy", 0.1643, 0.4981, 0.6542], ["Dy", 0.3144, 0.5941, 0.829], ["O", 0.9866, 0.4793, 0.9594], ["O", 0.8158, 0.7671, 0.7851], ["O", 0.9357, 0.1986, 0.8543], ["O", 0.7172, 0.8826, 0.8367], ["O", 0.7393, 0.8728, 0.6231], ["O", 0.7351, 0.3498, 0.679], ["Mg", 0.7691, 0.078, 0.829], ["Dy", 0.1191, 0.7718, 0.7181], ["O", 0.29, 0.4444, 0.6817], ["O", 0.1514, 0.1704, 0.792], ["O", 0.8397, 0.6574, 0.6287], ["O", 0.7318, 0.8919, 0.7408], ["O", 0.7563, 0.3802, 0.7353], ["Mg", 0.7868, 0.5465, 0.8774], ["Dy", 0.8234, 0.762, 0.8312], ["O", 0.5133, 0.5127, 0.9637], ["O", 0.9831, 0.2893, 0.6769], ["O", 0.3397, 0.6552, 0.9632], ["O", 0.1736, 0.8452, 0.621], ["Dy", 0.3079, 0.986, 0.9404], ["O", 0.5841, 0.5288, 0.7522], ["Dy", 0.9996, 0.6479, 0.9291], ["O", 0.1542, 0.3249, 0.6267], ["Dy", 0.9178, 0.4029, 0.7053], ["O", 0.3296, 0.1714, 0.9612], ["O", 0.6844, 0.8251, 0.9615], ["O", 0.8799, 0.4569, 0.8996], ["Dy", 0.7961, 0.3077, 0.9353], ["O", 0.1066, 0.5507, 0.8339], ["Dy", 0.4291, 0.3807, 0.8697], ["Dy", 0.567, 0.9246, 0.7152], ["O", 0.1817, 0.3359, 0.9652], ["O", 0.1315, 0.8186, 0.6753], ["O", 0.4792, 0.3811, 0.8149], ["Dy", 0.2484, 0.6031, 0.7481], ["O", 0.019, 0.0315, 0.7289], ["O", 0.1206, 0.1306, 0.6722], ["O", 0.8046, 0.1497, 0.9606], ["O", 0.4219, 0.7557, 0.8583], ["Dy", 0.6198, 0.7866, 0.876], ["Dy", 0.5965, 0.7171, 0.7683], ["Dy", 0.4681, 0.5153, 0.7105], ["O", 0.1549, 0.8037, 0.96], ["Dy", 0.1652, 0.1951, 0.9332], ["O", 0.4067, 0.1866, 0.7501], ["Dy", 0.3624, 0.3239, 0.7748], ["Dy", 0.9339, 0.105, 0.6511], ["O", 0.8405, 0.1021, 0.7913], ["Mg", 0.0252, 0.7072, 0.6421], ["O", 0.0483, 0.6263, 0.7662], ["O", 0.646, 0.3295, 0.9591], ["O", 0.8325, 0.1772, 0.6235], ["O", 0.4826, 0.3487, 0.6851]]}, "structure_after_r2scan": {"lattice_angstrom": [[9.567, 5.524, 0.0], [-9.567, 5.524, 0.0], [0.0, 0.0, 47.779]], "sites_fractional": [["Ga", 0.0015, 0.5055, 0.5899], ["Ga", 0.1718, 0.8354, 0.5842], ["Ga", 0.0022, 0.0002, 0.5789], ["Ga", 0.1648, 0.3366, 0.588], ["Ga", 0.3364, 0.6689, 0.5909], ["Ga", 0.3367, 0.1647, 0.5877], ["Ga", 0.5009, 0.502, 0.5893], ["Ga", 0.679, 0.842, 0.5867], ["Ga", 0.5002, 0.9995, 0.5881], ["Ga", 0.6649, 0.334, 0.587], ["Ga", 0.8313, 0.6652, 0.5901], ["Ga", 0.8343, 0.1735, 0.5857], ["N", 0.1714, 0.6661, 0.5741], ["N", 0.3381, 0.003, 0.5725], ["N", 0.1698, 0.1701, 0.5742], ["N", 0.3346, 0.5019, 0.5753], ["N", 0.5044, 0.8336, 0.5753], ["N", 0.4982, 0.3359, 0.5741], ["N", 0.6684, 0.6678, 0.5747], ["N", 0.8392, 0.0086, 0.572], ["N", 0.6647, 0.167, 0.5734], ["N", 0.8346, 0.502, 0.5747], ["N", 0.9972, 0.8303, 0.5733], ["N", 0.0019, 0.3402, 0.574], ["Ga", 0.1676, 0.6649, 0.5335], ["Ga", 0.3351, 0.0012, 0.5325], ["Ga", 0.1697, 0.1699, 0.5324], ["Ga", 0.3344, 0.5014, 0.5341], ["Ga", 0.4993, 0.8328, 0.5339], ["Ga", 0.5001, 0.3345, 0.5334], ["Ga", 0.6668, 0.6658, 0.5337], ["Ga", 0.832, 0.001, 0.5314], ["Ga", 0.6654, 0.1665, 0.5329], ["Ga", 0.8341, 0.5003, 0.5338], ["Ga", 0.9987, 0.8301, 0.5321], ["Ga", 0.0007, 0.3354, 0.5333], ["N", 0.0, 0.5, 0.5195], ["N", 0.1667, 0.8333, 0.5195], ["N", 0.0, 0.0, 0.5195], ["N", 0.1667, 0.3333, 0.5195], ["N", 0.3333, 0.6667, 0.5195], ["N", 0.3333, 0.1667, 0.5195], ["N", 0.5, 0.5, 0.5195], ["N", 0.6667, 0.8333, 0.5195], ["N", 0.5, 0.0, 0.5195], ["N", 0.6667, 0.3333, 0.5195], ["N", 0.8333, 0.6667, 0.5195], ["N", 0.8333, 0.1667, 0.5195], ["Ga", 0.0, 0.5, 0.4785], ["Ga", 0.1667, 0.8333, 0.4785], ["Ga", 0.0, 0.0, 0.4785], ["Ga", 0.1667, 0.3333, 0.4785], ["Ga", 0.3333, 0.6667, 0.4785], ["Ga", 0.3333, 0.1667, 0.4785], ["Ga", 0.5, 0.5, 0.4785], ["Ga", 0.6667, 0.8333, 0.4785], ["Ga", 0.5, 0.0, 0.4785], ["Ga", 0.6667, 0.3333, 0.4785], ["Ga", 0.8333, 0.6667, 0.4785], ["Ga", 0.8333, 0.1667, 0.4785], ["N", 0.1667, 0.6667, 0.4651], ["N", 0.3333, 1.0, 0.4651], ["N", 0.1667, 0.1667, 0.4651], ["N", 0.3333, 0.5, 0.4651], ["N", 0.5, 0.8333, 0.4651], ["N", 0.5, 0.3333, 0.4651], ["N", 0.6667, 0.6667, 0.4651], ["N", 0.8333, 1.0, 0.4651], ["N", 0.6667, 0.1667, 0.4651], ["N", 0.8333, 0.5, 0.4651], ["N", 0.0, 0.8333, 0.4651], ["N", 1.0, 0.3333, 0.4651], ["Ga", 0.1667, 0.6667, 0.4242], ["Ga", 0.3333, 1.0, 0.4242], ["Ga", 0.1667, 0.1667, 0.4242], ["Ga", 0.3333, 0.5, 0.4242], ["Ga", 0.5, 0.8333, 0.4242], ["Ga", 0.5, 0.3333, 0.4242], ["Ga", 0.6667, 0.6667, 0.4242], ["Ga", 0.8333, 1.0, 0.4242], ["Ga", 0.6667, 0.1667, 0.4242], ["Ga", 0.8333, 0.5, 0.4242], ["Ga", 0.0, 0.8333, 0.4242], ["Ga", 1.0, 0.3333, 0.4242], ["N", 0.0, 0.5, 0.4108], ["N", 0.1667, 0.8333, 0.4108], ["N", 0.0, 0.0, 0.4108], ["N", 0.1667, 0.3333, 0.4108], ["N", 0.3333, 0.6667, 0.4108], ["N", 0.3333, 0.1667, 0.4108], ["N", 0.5, 0.5, 0.4108], ["N", 0.6667, 0.8333, 0.4108], ["N", 0.5, 0.0, 0.4108], ["N", 0.6667, 0.3333, 0.4108], ["N", 0.8333, 0.6667, 0.4108], ["N", 0.8333, 0.1667, 0.4108], ["Ga", 0.0, 0.5, 0.3698], ["Ga", 0.1667, 0.8333, 0.3698], ["Ga", 0.0, 0.0, 0.3698], ["Ga", 0.1667, 0.3333, 0.3698], ["Ga", 0.3333, 0.6667, 0.3698], ["Ga", 0.3333, 0.1667, 0.3698], ["Ga", 0.5, 0.5, 0.3698], ["Ga", 0.6667, 0.8333, 0.3698], ["Ga", 0.5, 0.0, 0.3698], ["Ga", 0.6667, 0.3333, 0.3698], ["Ga", 0.8333, 0.6667, 0.3698], ["Ga", 0.8333, 0.1667, 0.3698], ["N", 0.1667, 0.6667, 0.3564], ["N", 0.3333, 1.0, 0.3564], ["N", 0.1667, 0.1667, 0.3564], ["N", 0.3333, 0.5, 0.3564], ["N", 0.5, 0.8333, 0.3564], ["N", 0.5, 0.3333, 0.3564], ["N", 0.6667, 0.6667, 0.3564], ["N", 0.8333, 1.0, 0.3564], ["N", 0.6667, 0.1667, 0.3564], ["N", 0.8333, 0.5, 0.3564], ["N", 0.0, 0.8333, 0.3564], ["N", 1.0, 0.3333, 0.3564], ["H", 0.3333, 1.0, 0.3351], ["H", 0.1667, 0.1667, 0.3351], ["H", 0.3333, 0.5, 0.3351], ["H", 0.5, 0.8333, 0.3351], ["H", 0.6667, 0.6667, 0.3351], ["H", 0.6667, 0.1667, 0.3351], ["H", 0.8333, 0.5, 0.3351], ["H", 0.0, 0.8333, 0.3351], ["H", 1.0, 0.3333, 0.3351], ["Ga", 0.9961, 0.4952, 0.9996], ["Ga", 0.1605, 0.8253, 0.999], ["Ga", 0.0009, 0.003, 0.0001], ["Ga", 0.1686, 0.3326, 0.0027], ["Ga", 0.3335, 0.665, 0.0013], ["Ga", 0.3297, 0.1658, 0.0004], ["Ga", 0.5002, 0.5013, 0.0014], ["Ga", 0.6721, 0.8322, 0.0008], ["Ga", 0.4983, 0.9987, 0.9995], ["Ga", 0.661, 0.3306, 0.9983], ["Ga", 0.8328, 0.6647, 0.9967], ["Ga", 0.8307, 0.1631, 0.9992], ["N", 0.163, 0.6618, 0.0131], ["N", 0.3287, 0.9956, 0.0123], ["N", 0.1666, 0.165, 0.0147], ["N", 0.3344, 0.5003, 0.0153], ["N", 0.5029, 0.834, 0.0131], ["N", 0.4979, 0.331, 0.0133], ["N", 0.6713, 0.6663, 0.0137], ["N", 0.8338, 0.0007, 0.0138], ["N", 0.6643, 0.1665, 0.0128], ["N", 0.8304, 0.4975, 0.0117], ["N", 0.9979, 0.8316, 0.0123], ["N", 0.9968, 0.3304, 0.0132], ["Ga", 0.1659, 0.666, 0.0542], ["Ga", 0.3325, 0.9992, 0.0537], ["Ga", 0.1667, 0.166, 0.0549], ["Ga", 0.3339, 0.5003, 0.0551], ["Ga", 0.5009, 0.8339, 0.0541], ["Ga", 0.5, 0.333, 0.0542], ["Ga", 0.6682, 0.6669, 0.0542], ["Ga", 0.8336, 0.0005, 0.0543], ["Ga", 0.6664, 0.167, 0.0537], ["Ga", 0.8325, 0.5001, 0.0533], ["Ga", 0.9992, 0.8327, 0.0534], ["Ga", 0.999, 0.3329, 0.0542], ["N", 0.0, 0.5, 0.0678], ["N", 0.1667, 0.8333, 0.0678], ["N", 0.0, 0.0, 0.0678], ["N", 0.1667, 0.3333, 0.0678], ["N", 0.3333, 0.6667, 0.0678], ["N", 0.3333, 0.1667, 0.0678], ["N", 0.5, 0.5, 0.0678], ["N", 0.6667, 0.8333, 0.0678], ["N", 0.5, 0.0, 0.0678], ["N", 0.6667, 0.3333, 0.0678], ["N", 0.8333, 0.6667, 0.0678], ["N", 0.8333, 0.1667, 0.0678], ["Ga", 0.0, 0.5, 0.1087], ["Ga", 0.1667, 0.8333, 0.1087], ["Ga", 0.0, 0.0, 0.1087], ["Ga", 0.1667, 0.3333, 0.1087], ["Ga", 0.3333, 0.6667, 0.1087], ["Ga", 0.3333, 0.1667, 0.1087], ["Ga", 0.5, 0.5, 0.1087], ["Ga", 0.6667, 0.8333, 0.1087], ["Ga", 0.5, 0.0, 0.1087], ["Ga", 0.6667, 0.3333, 0.1087], ["Ga", 0.8333, 0.6667, 0.1087], ["Ga", 0.8333, 0.1667, 0.1087], ["N", 0.1667, 0.6667, 0.1221], ["N", 0.3333, 1.0, 0.1221], ["N", 0.1667, 0.1667, 0.1221], ["N", 0.3333, 0.5, 0.1221], ["N", 0.5, 0.8333, 0.1221], ["N", 0.5, 0.3333, 0.1221], ["N", 0.6667, 0.6667, 0.1221], ["N", 0.8333, 1.0, 0.1221], ["N", 0.6667, 0.1667, 0.1221], ["N", 0.8333, 0.5, 0.1221], ["N", 0.0, 0.8333, 0.1221], ["N", 1.0, 0.3333, 0.1221], ["Ga", 0.1667, 0.6667, 0.1631], ["Ga", 0.3333, 1.0, 0.1631], ["Ga", 0.1667, 0.1667, 0.1631], ["Ga", 0.3333, 0.5, 0.1631], ["Ga", 0.5, 0.8333, 0.1631], ["Ga", 0.5, 0.3333, 0.1631], ["Ga", 0.6667, 0.6667, 0.1631], ["Ga", 0.8333, 1.0, 0.1631], ["Ga", 0.6667, 0.1667, 0.1631], ["Ga", 0.8333, 0.5, 0.1631], ["Ga", 0.0, 0.8333, 0.1631], ["Ga", 1.0, 0.3333, 0.1631], ["N", 0.0, 0.5, 0.1765], ["N", 0.1667, 0.8333, 0.1765], ["N", 0.0, 0.0, 0.1765], ["N", 0.1667, 0.3333, 0.1765], ["N", 0.3333, 0.6667, 0.1765], ["N", 0.3333, 0.1667, 0.1765], ["N", 0.5, 0.5, 0.1765], ["N", 0.6667, 0.8333, 0.1765], ["N", 0.5, 0.0, 0.1765], ["N", 0.6667, 0.3333, 0.1765], ["N", 0.8333, 0.6667, 0.1765], ["N", 0.8333, 0.1667, 0.1765], ["Ga", 0.0, 0.5, 0.2174], ["Ga", 0.1667, 0.8333, 0.2174], ["Ga", 0.0, 0.0, 0.2174], ["Ga", 0.1667, 0.3333, 0.2174], ["Ga", 0.3333, 0.6667, 0.2174], ["Ga", 0.3333, 0.1667, 0.2174], ["Ga", 0.5, 0.5, 0.2174], ["Ga", 0.6667, 0.8333, 0.2174], ["Ga", 0.5, 0.0, 0.2174], ["Ga", 0.6667, 0.3333, 0.2174], ["Ga", 0.8333, 0.6667, 0.2174], ["Ga", 0.8333, 0.1667, 0.2174], ["N", 0.1667, 0.6667, 0.2308], ["N", 0.3333, 1.0, 0.2308], ["N", 0.1667, 0.1667, 0.2308], ["N", 0.3333, 0.5, 0.2308], ["N", 0.5, 0.8333, 0.2308], ["N", 0.5, 0.3333, 0.2308], ["N", 0.6667, 0.6667, 0.2308], ["N", 0.8333, 1.0, 0.2308], ["N", 0.6667, 0.1667, 0.2308], ["N", 0.8333, 0.5, 0.2308], ["N", 0.0, 0.8333, 0.2308], ["N", 1.0, 0.3333, 0.2308], ["H", 0.3333, 1.0, 0.2522], ["H", 0.1667, 0.1667, 0.2522], ["H", 0.3333, 0.5, 0.2522], ["H", 0.5, 0.8333, 0.2522], ["H", 0.6667, 0.6667, 0.2522], ["H", 0.6667, 0.1667, 0.2522], ["H", 0.8333, 0.5, 0.2522], ["H", 0.0, 0.8333, 0.2522], ["H", 1.0, 0.3333, 0.2522], ["O", 0.1207, 0.9897, 0.9162], ["Dy", 0.6665, 0.1717, 0.6494], ["Dy", 0.6515, 0.3583, 0.8244], ["Mg", 0.9771, 0.5546, 0.8064], ["Dy", 0.3116, 0.9773, 0.6515], ["O", 0.493, 0.9978, 0.6266], ["O", 0.0142, 0.939, 0.8404], ["O", 0.6929, 0.1321, 0.903], ["Mg", 0.3418, 0.7624, 0.8936], ["O", 0.627, 0.1446, 0.8333], ["O", 0.3179, 0.8372, 0.7385], ["Dy", 0.9367, 0.0004, 0.7715], ["O", 0.3393, 0.9412, 0.8946], ["O", 0.6019, 0.3363, 0.8707], ["Dy", 0.828, 0.85, 0.7066], ["Dy", 0.1377, 0.9284, 0.8754], ["Dy", 0.0381, 0.4272, 0.8727], ["O", 0.6417, 0.6538, 0.682], ["O", 0.1202, 0.58, 0.7035], ["Dy", 0.6413, 0.968, 0.9374], ["O", 0.7895, 0.9398, 0.905], ["O", 0.8562, 0.6735, 0.9578], ["O", 0.3715, 0.3419, 0.9134], ["O", 0.4944, 0.7642, 0.9149], ["O", 0.5933, 0.0807, 0.7444], ["Dy", 0.5524, 0.2383, 0.7127], ["O", 0.2702, 0.398, 0.7404], ["O", 0.241, 0.4016, 0.8529], ["O", 0.9281, 0.7373, 0.8954], ["O", 0.4992, 0.0521, 0.6855], ["O", 0.0362, 0.2912, 0.9105], ["Dy", 0.8045, 0.5659, 0.758], ["O", 0.9599, 0.2904, 0.7364], ["Dy", 0.1023, 0.2433, 0.7113], ["O", 0.8902, 0.6999, 0.7217], ["O", 0.3496, 0.6612, 0.6303], ["O", 0.3734, 0.6253, 0.7852], ["O", 0.7998, 0.4023, 0.7906], ["Mg", 0.4865, 0.3508, 0.9459], ["Mg", 0.4036, 0.0127, 0.757], ["Dy", 0.886, 0.8582, 0.9341], ["O", 0.7239, 0.9499, 0.6795], ["Dy", 0.5679, 0.7358, 0.6483], ["Dy", 0.1734, 0.4896, 0.9401], ["Dy", 0.3047, 0.2972, 0.6521], ["O", 0.508, 0.5104, 0.6289], ["O", 0.4549, 0.6925, 0.7279], ["O", 0.2725, 0.1482, 0.8614], ["Dy", 0.1138, 0.1717, 0.8359], ["O", 0.6352, 0.6059, 0.866], ["O", 0.0072, 0.0238, 0.9622], ["Mg", 0.5057, 0.6645, 0.9481], ["Dy", 0.5365, 0.1196, 0.8736], ["O", 0.325, 0.1483, 0.6258], ["O", 0.8401, 0.5681, 0.8357], ["Dy", 0.6697, 0.487, 0.6546], ["O", 0.0174, 0.5321, 0.6283], ["O", 0.1621, 0.6085, 0.9033], ["O", 0.4861, 0.9931, 0.9606], ["O", 0.647, 0.3245, 0.6249], ["Dy", 0.7902, 0.233, 0.7651], ["Mg", 0.8721, 0.1287, 0.8917], ["Dy", 0.1588, 0.4966, 0.6544], ["Dy", 0.3104, 0.5929, 0.8288], ["O", 0.9894, 0.481, 0.959], ["O", 0.8051, 0.7598, 0.785], ["O", 0.9323, 0.1985, 0.8539], ["O", 0.7155, 0.883, 0.8373], ["O", 0.7363, 0.8714, 0.6235], ["O", 0.7269, 0.3483, 0.679], ["Mg", 0.7656, 0.0769, 0.8287], ["Dy", 0.1122, 0.7645, 0.7177], ["O", 0.2786, 0.4365, 0.6823], ["O", 0.1427, 0.1634, 0.7913], ["O", 0.8355, 0.6566, 0.6288], ["O", 0.7215, 0.8847, 0.7407], ["O", 0.7474, 0.3739, 0.7351], ["Mg", 0.7822, 0.5446, 0.8773], ["Dy", 0.8178, 0.7589, 0.831], ["O", 0.5117, 0.5123, 0.9636], ["O", 0.9686, 0.2792, 0.6772], ["O", 0.3376, 0.6527, 0.9634], ["O", 0.1712, 0.8431, 0.6212], ["Dy", 0.3082, 0.9872, 0.9399], ["O", 0.5747, 0.521, 0.7516], ["Dy", 0.0006, 0.6496, 0.9285], ["O", 0.1525, 0.3288, 0.6267], ["Dy", 0.9108, 0.4009, 0.705], ["O", 0.3283, 0.1711, 0.9609], ["O", 0.6849, 0.8254, 0.9615], ["O", 0.8777, 0.4572, 0.8994], ["Dy", 0.7987, 0.3096, 0.9355], ["O", 0.1032, 0.5499, 0.8332], ["Dy", 0.4204, 0.3767, 0.8696], ["Dy", 0.5565, 0.9169, 0.7152], ["O", 0.1774, 0.3339, 0.965], ["O", 0.1259, 0.8196, 0.6753], ["O", 0.4697, 0.3731, 0.8141], ["Dy", 0.2403, 0.5952, 0.7477], ["O", 0.0062, 0.0281, 0.7286], ["O", 0.1132, 0.1278, 0.6716], ["O", 0.8047, 0.15, 0.9609], ["O", 0.4197, 0.7536, 0.8583], ["Dy", 0.6169, 0.784, 0.8761], ["Dy", 0.5862, 0.7082, 0.7678], ["Dy", 0.4591, 0.5079, 0.7103], ["O", 0.1563, 0.8062, 0.9598], ["Dy", 0.1612, 0.1935, 0.933], ["O", 0.3978, 0.1786, 0.7496], ["Dy", 0.3522, 0.3143, 0.7741], ["Dy", 0.9199, 0.093, 0.6518], ["O", 0.8373, 0.1003, 0.791], ["Mg", 0.0214, 0.7054, 0.6422], ["O", 0.0416, 0.6195, 0.7648], ["O", 0.6456, 0.3288, 0.9589], ["O", 0.8283, 0.1736, 0.6236], ["O", 0.4734, 0.3427, 0.6846]]}, "definitions": "The barrier for holes is the channel's valence edge less the insulator's, and that for electrons is the insulator's conduction edge less the channel's. By our own rule, the glass's valence edge passes over one filled level for every 20 anions, which in oxides usually puts it 0.2 to 0.7 eV under the highest, and with nitrogen can put it further. Its conduction edge passes over up to as many empty levels that are spread over fewer than ten atoms.", "notes_on_the_results": {"known_limit": "Against 12 measured cases on GaN and SiC, ten of this method's conduction edges were within about 0.8 eV, as often high as low. MgO's was about 3 eV too low, and that of an oxide of Al and Ti 1.5 eV too high. So a change in the barrier for electrons between insulators was no better than predicting none. Where our DFT code holds a lanthanide's 4f shell in the core, it uses pslibrary's PAW files with an added f projector. That projector was set by agreement with VASP, so a repeat in VASP isn't wholly independent. "}, "run_times": ["r²SCAN and HSE06 on the channel's crystal in our DFT code (4 atoms): 11 s on 16 vCPUs (Intel Xeon).", "melt, quench and vibrations of the glass with PET-MAD, 6 runs (96 atoms): 2,315 to 2,962 s each on 4 vCPUs (AMD EPYC).", "r²SCAN relaxation of the glass in our DFT code, 6 runs (96 atoms): 80 to 726 s each on 16 vCPUs (AMD EPYC, Intel Xeon).", "levels of the glass in our DFT code, once with HSE06 and twice with dielectric-dependent PBE0, 6 runs (96 atoms): 178 to 301 s each on 16 vCPUs (AMD EPYC, Intel Xeon).", "melt and quench of the insulator on the channel with PET-MAD, 10 runs (285 atoms): 971 to 2,263 s each on 16 vCPUs (AMD EPYC, Intel Xeon).", "r²SCAN relaxation of the stack in our DFT code, 10 runs (375 atoms): 327 to 1,827 s each on 16 vCPUs (AMD EPYC, Intel Xeon)."]}